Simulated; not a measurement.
{"formula": "Sr2Pd2Ga3", "space_group": "C2/m", "property": "optical response and colour of a metal", "method": {"name": "r²SCAN", "program": "dft", "known_error": "In our tests on 21 metals, its reflectance near 633 nm missed the measured one by 4 percentage points in the median, but by 19 to 28 in copper, TiN and AuAl₂, and in an earlier test by 38 in VN."}, "notes": ["The spectrum is that of independent particles, without local fields or spin–orbit coupling. The free electrons' damping isn't calculated, but taken as 0.1 eV. The transitions between bands are smeared by 0.1 eV, and their lifetimes, which would smooth peaks and dips, are left out.", "A reflectance is a flat surface's at normal incidence, and the colour is that of its mirror reflection in daylight. They and ε are means over polarisations. The film is free-standing and has that mean ε, and the sunlight is AM1.5G. The sphere is far smaller than the wavelength, and a value for a range is a mean over photon energy.", "The lowest plasmon is taken as the first energy at which ε₁ rises through zero with an ε₂ under 2, or under 5 if that zero is sharp. The strongest peak of energy loss can lie far higher. Over 8 eV ε₁ often grazes zero, so the plasmon can be many eV wide, and another zero could have counted. Its energy hasn't been tested against measurement."], "structure": {"cell": {"a": 11.204, "b": 4.154, "c": 7.668, "beta": 119.97}, "sites": [["Sr", "4i", 0.365, 0, 0.2409], ["Pd", "4i", 0.3738, 0, 0.7993], ["Ga", "2a", 0, 0, 0], ["Ga", "4i", 0.1559, 0, 0.4393]], "relaxed_in": "r²SCAN", "starting_structure": "a calculated one from the Alexandria database"}, "values": {"unscreened_plasma_energy_of_free_electrons_eV": 3.98, "least_unscreened_plasma_energy_over_polarisations_eV": 3.24, "polarisation_of_plasmon_and_onset": "in the direction in which the crystal conducts best", "lowest_plasmon_eV": 11.98, "interband_onset_eV": null, "reflectance_percent": {"450 nm": 49, "550 nm": 51, "633 nm": 54, "650 nm": 55}, "permittivity_at_633_nm": {"ε1": -3.7, "ε2": 14}, "interband_ε2": {"0.5 eV": 64, "0.75 eV": 35, "1 eV": 27, "1.25 eV": 20, "1.5 eV": 17, "2 eV": 13, "3 eV": 8.6, "5 eV": 4.9}, "plasmonic_quality_−ε1/ε2_at_633_nm": 0.27, "colour_CIELAB": {"L*": 77, "a*": 2, "b*": 3, "C*": 3}, "sunlight_absorbed_by_an_opaque_piece_percent": 42, "daylight_through_a_10_nm_film_percent": 34, "width_of_hyperbolic_range_eV": 0.0, "absorption_of_a_small_sphere_in_water_um2_per_um3": {"400 to 700 nm": 23, "700 to 1350 nm": 7.1}, "mean_interband_ε2_from_800_to_2500_nm": 29}, "ground_state": {"method": "r²SCAN", "program": "dft", "energy_above_hull_meV_per_atom": 40, "magnetic_order": "none"}, "notes_on_the_results": {"notes": ["The free electrons' plasma energy is 3.98 eV (4.8 along b, 3.7 at 45° from c and 3.2 at 15° from a). The plasmon is given for light polarised in the direction in which the crystal conducts best. With the transitions between bands, the lowest plasmon lies at 11.98 eV, where that polarisation's ε₁ rises through zero and ε₂, with the free electrons' part, is 0.80.", "For light polarised in the direction in which the crystal conducts best, the ε₂ of the transitions between bands is already over 1 at 0.3 eV, the lowest energy that is looked at, so no onset is given. A clear window, in which it stays under 1 just above the plasmon, is looked for only where the plasmon lies under 5 eV.", "At 633 nm, by axis, ε is −7.9 + 14i along b, −3.7 + 12i at 3° from a and 0.43 + 15i nearly perpendicular to the ab plane. Depending on the polarisation, the reflectance runs from 48 to 62%, a contrast of 13 points by the unrounded values.", "The absorption of a small sphere of it in water has no strong, clear peak between 0.5 and 5 eV, but rises to 87 μm² per μm³ by 5 eV. The sphere's plasmon needs ε₁ near −3.5 and a small ε₂.", "From 2.80 eV to 7.34 eV, ε₁ is negative for one polarisation and positive for another, and that is the widest of several such stretches. But to count as hyperbolic it has to be larger in size than ε₂ in both, and no such range is 0.05 eV wide. Within that stretch it comes nearest at 3.24 eV, where ε is −3.8 + 7.5i along b and 1.8 + 6.4i at 28° from a."]}, "run_times": {"this_property": ["r²SCAN single point with independent-particle optics (7 atoms, 450 k-points, 114 bands, k·p interpolation between the k-points): 1.8 min on 4 vCPUs (AMD EPYC)."]}}